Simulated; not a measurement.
{"formula": "C8H14AgNO5S", "space_group": "P-1", "property": "electric field gradients and quadrupole couplings", "method": {"name": "r²SCAN+rVV10", "program": "dft", "known_error": "In our tests on 74 crystals, 83 quadrupole couplings of various elements lay typically 10% from the measured ones, and within 25% four times in five, though small ones can be far off."}, "notes": ["The gradients are for atoms at rest. Vzz is the tensor's principal value of largest size. A coupling is the size of eQVzz/h, for the isotope's tabulated quadrupole moment Q (Stone, IAEA, INDC(NDS)-0833, 2021). A site's number counts its element's sites in the structure's order.", "Our tests had no ²H, and no ¹⁴N in a molecule. Where water or a CH₃, NH₃ or NH₄ group turns, a measured coupling is an average, and can be far smaller.", "The remaining notes are on the crystal's structure and ground state.", "r²SCAN+rVV10 puts Cu's and Ag's filled d levels too high, so such a compound's gap is typically 0.6 to 1.1 eV too narrow, and can close."], "caution": "Some of these results are doubtful; see the notes after them.", "structure": {"cell": {"a": 6.277, "b": 7.486, "c": 11.853, "alpha": 75.02, "beta": 90.34, "gamma": 88.11}, "sites": [["Ag", "2i", 0.0982, 0.0057, 0.1185], ["C", "2i", 0.0499, 0.2793, 0.2766], ["C", "2i", 0.0982, 0.7135, 0.5], ["C", "2i", 0.1092, 0.2171, 0.4869], ["C", "2i", 0.1539, 0.6475, 0.7102], ["C", "2i", 0.179, 0.7112, 0.382], ["C", "2i", 0.1786, 0.2145, 0.3763], ["C", "2i", 0.2254, 0.6466, 0.5991], ["C", "2i", 0.2529, 0.1468, 0.5912], ["O", "2i", 0.1936, 0.4664, 0.9276], ["O", "2i", 0.1532, 0.7322, 0.0876], ["O", "2i", 0.2906, 0.0663, 0.9105], ["O", "2i", 0.425, 0.725, 0.8552], ["O", "2i", 0.4835, 0.4373, 0.7976], ["N", "2i", 0.1278, 0.2655, 0.1676], ["H", "2i", 0.0721, 0.6397, 0.3366], ["H", "2i", 0.0556, 0.3597, 0.0995], ["H", "2i", 0.0283, 0.656, 0.0942], ["H", "2i", 0.1906, 0.8528, 0.3259], ["H", "2i", 0.1841, 0.0301, 0.6542], ["H", "2i", 0.2769, 0.2535, 0.6377], ["H", "2i", 0.2897, 0.2795, 0.1618], ["H", "2i", 0.3625, 0.9564, 0.8978], ["H", "2i", 0.2756, 0.6553, 0.1251], ["H", "2i", 0.3363, 0.6438, 0.3869], ["H", "2i", 0.3381, 0.1609, 0.3656], ["H", "2i", 0.3844, 0.5903, 0.5911], ["H", "2i", 0.4085, 0.1015, 0.5662], ["H", "2i", 0.37, 0.1731, 0.8713], ["S", "2i", 0.3272, 0.5633, 0.8315]], "relaxed_in": "r²SCAN+rVV10", "starting_structure": "a measured one from the Crystallography Open Database"}, "values": {"sites": {"Ag": {"Vzz_1e21_V_per_m2": -16.9, "asymmetry": 0.38}, "C1": {"Vzz_1e21_V_per_m2": -2.56, "asymmetry": 0.51}, "C2": {"Vzz_1e21_V_per_m2": 2.37, "asymmetry": 0.27}, "C3": {"Vzz_1e21_V_per_m2": 3.14, "asymmetry": 0.23}, "C4": {"Vzz_1e21_V_per_m2": -1.46, "asymmetry": 0.47}, "C5": {"Vzz_1e21_V_per_m2": 0.64, "asymmetry": 0.92}, "C6": {"Vzz_1e21_V_per_m2": 1.86, "asymmetry": 0.38}, "C7": {"Vzz_1e21_V_per_m2": 2.66, "asymmetry": 0.21}, "C8": {"Vzz_1e21_V_per_m2": 0.68, "asymmetry": 0.22}, "O1": {"Vzz_1e21_V_per_m2": 12.4, "asymmetry": 0.15, "isotope": "17O", "quadrupole_coupling_size_MHz": 7.69, "highest_NQR_line_MHz": 2.3}, "O2": {"Vzz_1e21_V_per_m2": -13.9, "asymmetry": 0.68, "isotope": "17O", "quadrupole_coupling_size_MHz": 8.59, "highest_NQR_line_MHz": 2.4}, "O3": {"Vzz_1e21_V_per_m2": -14.6, "asymmetry": 0.78, "isotope": "17O", "quadrupole_coupling_size_MHz": 9.04, "highest_NQR_line_MHz": 2.48}, "O4": {"Vzz_1e21_V_per_m2": 12.4, "asymmetry": 0.11, "isotope": "17O", "quadrupole_coupling_size_MHz": 7.69, "highest_NQR_line_MHz": 2.3}, "O5": {"Vzz_1e21_V_per_m2": 12.3, "asymmetry": 0.13, "isotope": "17O", "quadrupole_coupling_size_MHz": 7.63, "highest_NQR_line_MHz": 2.28}, "N": {"Vzz_1e21_V_per_m2": -4.92, "asymmetry": 0.82, "Vzz_axis": "at 69° to the line to its nearest atom, an H", "isotope": "14N", "quadrupole_coupling_size_MHz": 2.43, "highest_NQR_line_MHz": 2.32}, "H1": {"Vzz_1e21_V_per_m2": 2.77, "asymmetry": 0.03, "isotope": "2H", "quadrupole_coupling_size_MHz": 0.191, "highest_NQR_line_MHz": 0.145}, "H2": {"Vzz_1e21_V_per_m2": 3.28, "asymmetry": 0.1, "isotope": "2H", "quadrupole_coupling_size_MHz": 0.226, "highest_NQR_line_MHz": 0.175}, "H3": {"Vzz_1e21_V_per_m2": 3.53, "asymmetry": 0.13, "isotope": "2H", "quadrupole_coupling_size_MHz": 0.244, "highest_NQR_line_MHz": 0.19}, "H4": {"Vzz_1e21_V_per_m2": 2.71, "asymmetry": 0.02, "isotope": "2H", "quadrupole_coupling_size_MHz": 0.187, "highest_NQR_line_MHz": 0.141}, "H5": {"Vzz_1e21_V_per_m2": 2.76, "asymmetry": 0.03, "isotope": "2H", "quadrupole_coupling_size_MHz": 0.191, "highest_NQR_line_MHz": 0.145}, "H6": {"Vzz_1e21_V_per_m2": 2.75, "asymmetry": 0.03, "isotope": "2H", "quadrupole_coupling_size_MHz": 0.19, "highest_NQR_line_MHz": 0.144}, "H7": {"Vzz_1e21_V_per_m2": 2.93, "asymmetry": 0.12, "isotope": "2H", "quadrupole_coupling_size_MHz": 0.203, "highest_NQR_line_MHz": 0.158}, "H8": {"Vzz_1e21_V_per_m2": 3.9, "asymmetry": 0.12, "isotope": "2H", "quadrupole_coupling_size_MHz": 0.269, "highest_NQR_line_MHz": 0.21}, "H9": {"Vzz_1e21_V_per_m2": 3.57, "asymmetry": 0.13, "isotope": "2H", "quadrupole_coupling_size_MHz": 0.246, "highest_NQR_line_MHz": 0.193}, "H10": {"Vzz_1e21_V_per_m2": 2.85, "asymmetry": 0.03, "isotope": "2H", "quadrupole_coupling_size_MHz": 0.197, "highest_NQR_line_MHz": 0.149}, "H11": {"Vzz_1e21_V_per_m2": 2.84, "asymmetry": 0.09, "isotope": "2H", "quadrupole_coupling_size_MHz": 0.196, "highest_NQR_line_MHz": 0.151}, "H12": {"Vzz_1e21_V_per_m2": 2.85, "asymmetry": 0.06, "isotope": "2H", "quadrupole_coupling_size_MHz": 0.197, "highest_NQR_line_MHz": 0.151}, "H13": {"Vzz_1e21_V_per_m2": 2.83, "asymmetry": 0.04, "isotope": "2H", "quadrupole_coupling_size_MHz": 0.195, "highest_NQR_line_MHz": 0.148}, "H14": {"Vzz_1e21_V_per_m2": 4.01, "asymmetry": 0.12, "isotope": "2H", "quadrupole_coupling_size_MHz": 0.277, "highest_NQR_line_MHz": 0.216}, "S": {"Vzz_1e21_V_per_m2": -1.01, "asymmetry": 0.36, "isotope": "33S", "quadrupole_coupling_size_MHz": 1.69, "highest_NQR_line_MHz": 0.865}}}, "ground_state": {"method": "r²SCAN+rVV10", "program": "dft", "energy_above_hull_meV_per_atom": 157, "magnetic_order": "none"}, "notes_on_the_results": {"notes": ["By Löwdin's projections, N's p orbital along the axis of Vzz holds 1.63 electrons, and the two across it 1.30 each on average. These counts move charge from anions to cations, so they compare only between sites with like neighbours, and to about 0.03 electron. In our tests such counts followed large changes of a gradient, but not always those of about 10%.", "Where the asymmetry is near 1, Vzz's sign and axis say little.", "The remaining notes are on the crystal's structure and ground state.", "The crystal's relaxation moved far from the starting structure.", "Its volume ends 9% smaller than in the measured structure from which it began. The calculation leaves out thermal and zero-point expansion."]}, "run_times": {"this_property": ["r²SCAN+rVV10 single point with electric field gradients (60 atoms, 72 k-points): 41 s on 16 vCPUs (Intel Xeon).", "r²SCAN+rVV10 single point (60 atoms, 72 k-points): 54 s on 16 vCPUs (Intel Xeon).", "Together these used 25 vCPU-minutes."]}}